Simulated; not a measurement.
{"formula": "Rb3In3RhO8", "space_group": "R-3m", "property": "refractive index and optical absorption", "method": {"name": "r²SCAN by independent particles, moved to HSE06's gap, without excitons, local fields, phonons or spin–orbit coupling", "program": "dft", "known_error": "We have no test on magnets, and in our tests on 54 other crystals with direct gaps over 1.2 eV, it missed the refractive index measured below the gap by 3% on average."}, "notes": ["Spin–orbit coupling, which is left out, may change the gap and this spectrum.", "The onsets share the error of HSE06's gap. In our one test on a magnet of a 4d or 5d metal HSE06's gap was about 2 eV wider than the measured one, and in 44 magnetic insulators of 3d metals it missed by 0.7 eV on average.", "The remaining notes are on the crystal's structure and ground state.", "r²SCAN can choose the wrong magnetic order, or give one to a crystal that really has none."], "caution": "Some of these results are doubtful; see the notes after them.", "values": {"refractive_index_at_long_wavelengths": 1.99, "electronic_permittivity": 3.99, "refractive_index_at_589_nm": 2.03, "refractive_index_at_589_nm_by_polarisation": {"across c": 2.12, "along c": 1.85}, "birefringence_at_long_wavelengths": 0.187, "birefringence_at_589_nm": 0.271, "abbe_number": null, "onset_of_direct_absorption_at_1_per_μm_eV": 2.01, "onset_above_band_gap_eV": 0.54, "onset_of_direct_absorption_at_10_per_μm_eV": 2.94, "direct_absorption_at_589_nm_per_μm": 1.9, "efficiency_of_an_ideal_solar_cell_0.5_μm_thick_by_direct_absorption_percent": 11.3}, "structure": {"cell": {"a": 6.529, "c": 19.372}, "sites": [["Rb", "9d", 0.5, 0, 0.5], ["In", "9e", 0.5, 0, 0], ["Rh", "3a", 0, 0, 0], ["O", "6c", 0, 0, 0.2765], ["O", "18h", 0.155, 0.845, 0.0543]], "relaxed_in": "r²SCAN", "starting_structure": "a calculated one from the Alexandria database"}, "ground_state": {"method": "r²SCAN", "program": "dft", "energy_above_hull_meV_per_atom": 16, "magnetic_order": "ferromagnetic", "kind_of_order_is_decided_in_this_method": false}, "notes_on_the_results": {"notes": ["Every transition is moved up by 1.34 eV, which makes the least direct gap 1.57 eV, as in HSE06. The band gap in HSE06 is 1.47 eV, and without phonons nothing is absorbed between the two.", "The transition across r²SCAN's least direct gap, at Γ, is forbidden or nearly so: its Kane energy 2|p|²/m is under 0.01 eV. The first transition at that point whose mean Kane energy is 1 eV or more lies 2.02 eV higher.", "Direct absorption that is under 1 per μm, but can still matter in a thick piece, begins at the least direct gap of 1.57 eV.", "Some polarisation reaches 1 per μm at 1.88 eV, and at 2.06 eV all of them do, a spread of 0.18 eV. By axis, it is first reached at 1.88 eV across c and 1.95 eV along c. In between, the strongest absorption falls back to 0.98 per μm, at 1.94 eV.", "Up to 9 eV, the mean ε₂, smoothed by 0.1 eV, has peaks of 0.21 at 2.0 eV, 3.0 at 3.2 eV, 4.7 at 6.3 eV and 2.0 at 8.5 eV.", "Light of 589 nm lies above the direct gap, so the index there is the real part of a complex one, which we haven't tested and which can change fast with the wavelength. The mean index rises by 0.0957 from 656 to 486 nm, for an Abbe number of 10.7, which doesn't count, since the crystal absorbs at or near those wavelengths.", "The mean indices, the absorption, its onsets and the efficiency are from n and k averaged over the three principal polarisations, whose permittivities are the eigenvalues of the complex tensor. The electronic permittivity is the mean of those eigenvalues in the static limit, and so needn't be the mean index squared. At 589 nm the three polarisations have indices of 1.85, 2.12 and 2.12, and coefficients 4πk/λ of 4.0, 0.85 and 0.85 per μm. Where the polarisations differ much, a real film or powder can be far from their mean, depending on its grains' size and orientation.", "Sunlight (AM1.5G) offers 30.2 mA/cm² above the band gap of 1.47 eV, of which a film 500 nm thick on a mirror, with no reflection at its front, absorbs 10.7 by direct transitions. With only the radiative loss of a perfect absorber with that gap, a film's efficiency would be 11.3%. That is as uncertain as the absorption near the edge.", "The shift exceeds the gap that it corrects, so the strength of the absorption near the edge is uncertain. Where that absorption is strong, the index is uncertain too, even at long wavelengths. A first run for the spectrum, which isn't listed, settled in another electronic state. It was repeated from the ground state's saved density, and its time includes finding that density again. That density is from an SCF without the optical output, with a smearing of 0.05 eV, starting moments of up to 0.80 μB (the ground state's reach 0.57) and the setting algorithm: direct_min, after 3 other starts had missed the state. The listed iterations are the optical run's alone. The same happened to the run for the transitions at the least direct gap. In a magnet one shift for all transitions is crude, and those within an ion's own shell, which colour many such crystals, are missing.", "HSE06 can hold up moments and open a false gap in a compound of a 4d or 5d metal that is really a metal, as many ruthenates and molybdates are.", "The remaining notes are on the crystal's structure and ground state.", "The magnetic order is undecided, since the lowest states are too close to rank with confidence.", "The gap depends on the order: in r²SCAN and on the same k-points, another state, with opposed spins and no net moment, has a gap that is 0.11 eV wider.", "Without a U, the gap in r²SCAN of a compound with moments on an open d shell can be several times too narrow.", "The ground state leaves out spin–orbit coupling, which is strong on Rh, and can change or remove the moments, and with them the order and any gap."]}, "run_times": {"this_property": ["HSE06 single point with band energies (15 atoms, 50 k-points, bands at 2 k-points, spin-polarised): 71 s on 16 vCPUs (Intel Xeon).", "r²SCAN single point with independent-particle optics, 2 runs (15 atoms, 196 k-points, spin-polarised): 4.0 min (1 k-point for the optics, 23 empty bands) and 6.9 min (55 empty bands, k·p interpolation between the k-points) on 16 vCPUs (Intel Xeon).", "Together these used 3.2 vCPU-hours."]}}